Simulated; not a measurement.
{"formula": "Ba(H2S)(SH)2", "space_group": "Pmc2_1", "property": "effective masses", "method": {"name": "r²SCAN+rVV10 without spin–orbit coupling or phonons, as the bare bands' conductivity masses, averaged over each edge's carriers at 300 K", "program": "The DFT code and BoltzTraP2 26.3.1", "known_error": "We have no test on bands as narrow as its holes', whose masses depend strongly on the functional, and whose real carriers often hop as small polarons, while in our tests the electrons' masses of 12 semiconductors were 8% off HSE06's."}, "notes": ["The layers lie in the ac plane.", "A carrier's mass is the harmonic mean over directions.", "The distance to the next band is the least at one k-point, among the states within 0.1 eV of the edge.", "The remaining notes are on the crystal's structure and ground state.", "The gap in r²SCAN+rVV10 is typically 20 to 30% too narrow, by our tests."], "values": {"electron_mass_mₑ": 0.86, "electron_masses_by_direction_mₑ": {"along a": 0.51, "along c": 0.97, "along b": 2.1}, "electron_mass_within_layers_mₑ": 0.67, "electron_density_of_states_mass_mₑ": 0.91, "effective_density_of_conduction_states_at_300_K_per_cm3": 2.2e+19, "conduction_bottom_at": "Γ", "distance_to_the_next_conduction_band_eV": 0.22, "hole_mass_mₑ": 5.0, "hole_masses_by_direction_mₑ": {"along a": 2.9, "along b": 6.4, "along c": 10}, "hole_mass_within_layers_mₑ": 4.5, "hole_density_of_states_mass_mₑ": 6.2, "effective_density_of_valence_states_at_300_K_per_cm3": 3.9e+20, "valence_top_at": "Γ", "distance_to_the_next_valence_band_eV": 0.0}, "structure": {"cell": {"a": 4.536, "b": 8.057, "c": 8.242}, "sites": [["Ba", "2a", 0, 0.1374, 0], ["H", "2b", 0.5, 0.197, 0.3488], ["H", "2b", 0.5, 0.471, 0.8446], ["H", "4c", 0.2173, 0.3704, 0.5777], ["S", "2a", 0, 0.2579, 0.6179], ["S", "2b", 0.5, 0.0475, 0.2757], ["S", "2b", 0.5, 0.4178, 0.9995]], "relaxed_in": "r²SCAN+rVV10", "starting_structure": "a calculated one from the Open Quantum Materials Database"}, "ground_state": {"method": "r²SCAN+rVV10", "program": "dft", "energy_above_hull_meV_per_atom": 0, "magnetic_order": "none"}, "run_times": {"this_property": ["r²SCAN+rVV10 single point with band energies, 6 runs (16 atoms, 45 k-points): from 5 s (bands at 33 k-points) to 38 s (bands at 320 k-points) on 16 vCPUs, summing to 87 s.", "BoltzTraP2, band interpolation and Boltzmann transport (16 atoms, 7 bands, 518 irreducible k-points): 12 s on 4 vCPUs (Intel Xeon).", "Together these used 24 vCPU-minutes."]}}